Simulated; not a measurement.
{"formula": "AgSnTe2", "space_group": "R-3m", "property": "electric field gradients and quadrupole couplings", "method": {"name": "r²SCAN+rVV10", "program": "dft", "known_error": "In our tests on 74 crystals, 83 quadrupole couplings of various elements lay typically 10% from the measured ones, and within 25% four times in five, though small ones can be far off."}, "notes": ["The gradients are for atoms at rest. Vzz is the tensor's principal value of largest size.", "Spin–orbit coupling is left out, which can move the gradients at and beside Sn and Te. In our tests it moved some heavy elements' by next to nothing, and Bi's in Bi₂Se₃ by over half."], "caution": "Some of these results are doubtful; see the notes after them.", "values": {"sites": {"Ag": {"Vzz_1e21_V_per_m2": 0.56, "asymmetry": 0.0, "Vzz_axis": "along c"}, "Sn": {"Vzz_1e21_V_per_m2": 0.14, "asymmetry": 0.0}, "Te": {"Vzz_1e21_V_per_m2": 0.78, "asymmetry": 0.0}}}, "structure": {"cell": {"a": 4.263, "c": 20.75}, "sites": [["Ag", "3a", 0, 0, 0], ["Sn", "3b", 0, 0, 0.5], ["Te", "6c", 0, 0, 0.2539]], "relaxed_in": "r²SCAN+rVV10", "starting_structure": "a calculated one from the Open Quantum Materials Database"}, "ground_state": {"method": "r²SCAN+rVV10", "program": "dft", "energy_above_hull_meV_per_atom": 0, "magnetic_order": "none"}, "notes_on_the_results": {"notes": ["By Löwdin's projections, Ag's d orbitals hold 9.86 electrons, and dxy + dx²−y² − (dxz + dyz)/2 − dz² is 0.00, with z along the axis of Vzz. These counts move charge from anions to cations, so they compare only between sites with like neighbours, and to about 0.03 electron. A positive imbalance makes Vzz more positive, but uneven p orbitals, which aren't counted, often outweigh it.", "At Sn and Te, a coarser mesh of k-points may change the gradient by up to a quarter, or by 0.04 × 10²¹ V/m² where it is small.", "The remaining notes are on the crystal's structure and ground state.", "Learned potentials relaxed some other structures of this formula and put them higher, and DFT didn't calculate them, so one may still be lower."]}, "run_times": {"this_property": ["r²SCAN+rVV10 single point with electric field gradients, 2 runs (4 atoms): 14 s (4,000 k-points) and 16 s (8,788 k-points) on 16 vCPUs (AMD EPYC).", "r²SCAN+rVV10 single point (4 atoms, 2,048 k-points): 26 s on 4 vCPUs (AMD EPYC).", "Together these used 9.7 vCPU-minutes."]}}